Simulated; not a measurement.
{"formula": "Ni2CuZn", "space_group": "Cm", "property": "relaxed structure and formation energy", "method": {"name": "r²SCAN", "program": "dft", "known_error": "On alloys and other crystals with few anions or none in our tests, it missed measured formation enthalpies by 0.05 eV per atom and volumes by 1.5% on average. Its competing phases and elements may have used any of our builds. Put on one zero, their energies agreed within 0.13 meV per atom in nine of ten, but about one magnetic run in fifty ended in another state."}, "notes": ["A learned potential took the relaxation's first steps, and DFT finished it. No distortion of lower symmetry was looked for, except any that an order of spins or orbitals brings, so the crystal may be unstable against one.", "The hull is built from a list of measured and predicted phases of these elements, in the same method. Most of those were relaxed by a learned potential and then loosely by DFT, which in a few left the potential's cell as it was.", "In our tests the cohesive energies of 22 transition metals missed by 0.4 eV per atom on average, and a compound carries its elements' errors in proportion.", "The states at the Fermi level are averaged over about 0.1 eV.", "A label such as Ni1 counts that element's sites, in the structure's order.", "The formation energy is relative to ferromagnetic fcc Ni, fcc Cu and hcp Zn."], "structure": {"cell": {"a": 8.328, "b": 2.556, "c": 4.302, "beta": 101.12}, "sites": [["Ni", "2a", 0, 0, 0], ["Ni", "2a", 0.2549, 0, 0.7534], ["Cu", "2a", 0.5046, 0, 0.5099], ["Zn", "2a", 0.75, 0, 0.2478]], "relaxed_in": "r²SCAN", "before_relaxation": {"source": "a calculated one from the Alexandria database", "space_group": "Cm", "cell": {"a": 8.43, "b": 2.592, "c": 4.368, "beta": 100.92}, "sites": [["Ni", "2a", 0, 0, 0], ["Ni", "2a", 0.2553, 0, 0.7545], ["Cu", "2a", 0.5052, 0, 0.5107], ["Zn", "2a", 0.7503, 0, 0.2484]]}}, "values": {"formation_energy_eV_per_atom": -0.074, "energy_above_hull_meV_per_atom": 53, "cohesive_energy_eV_per_atom": 3.74, "band_gap_eV": 0.0, "states_at_fermi_level_per_eV_per_atom": 0.62, "unenhanced_sommerfeld_coefficient_mJ_per_K2_per_mol_of_atoms": 1.47, "density_g_per_cm3": 9.11, "volume_Å3_per_atom": 11.23, "magnetic_order": "none", "dimensions_of_bonding": 3, "is_polar": true, "nearest_neighbours_Å": {"Ni–Cu": 2.47, "Ni–Ni": 2.47, "Ni–Zn": 2.49}, "neighbours": {"Ni1": "5 Ni (2 at 2.47, 1 at 2.55 and 2 at 2.56 Å), 4 Cu (2 at 2.47 and 2 at 2.53 Å) and 3 Zn (2 at 2.50 and 1 at 2.51 Å) [cuboctahedron]", "Ni2": "5 Ni (2 at 2.47, 1 at 2.55 and 2 at 2.56 Å), 4 Zn (2 at 2.49 and 2 at 2.52 Å) and 3 Cu at 2.50 Å [cuboctahedron]", "Cu": "7 Ni (2 at 2.47, 3 at 2.50 and 2 at 2.53 Å), 3 Zn (1 at 2.52 and 2 at 2.54 Å) and 2 Cu at 2.56 Å [cuboctahedron]", "Zn": "7 Ni at 2.49 to 2.52 Å, 3 Cu (1 at 2.52 and 2 at 2.54 Å) and 2 Zn at 2.56 Å [cuboctahedron]"}, "lowest_mixture_of_other_formulas": [{"formula": "NiZn", "space_group": "P4/mmm", "share_of_atoms": 0.5, "formation_energy_eV_per_atom": -0.254, "structure_is_from": "the Materials Project"}, {"formula": "Cu", "share_of_atoms": 0.25}, {"formula": "Ni", "share_of_atoms": 0.25}], "energy_above_that_mixture_meV_per_atom": 53}, "notes_on_the_results": {"notes": ["Another structure of this formula, one from the Materials Project in space group Fm-3m, lies 31 meV per atom below the crystal. That structure has a formation energy of −0.105 eV per atom and 11.2 Å³ per atom, and is listed with 4 atoms in its primitive cell. On its own mesh of k-points, that structure's gap is zero in r²SCAN.", "No lower state came from starting with parallel or opposed spins. The first, coarse run had moments, which died in the relaxation."]}, "run_times": {"relaxation_and_ground_state": ["The learned potential PET-OMat, first guess at the structure, which DFT may not use (4 atoms): 8 s on 4 vCPUs (Intel Xeon).", "r²SCAN single point, 9 runs: from 19 s (4 atoms, 216 k-points, spin-polarised) to 69 s (8 atoms, 384 k-points, spin-polarised, light settings) on 4 vCPUs (Intel Xeon), summing to 5.5 min.", "r²SCAN single point (8 atoms, 384 k-points, spin-polarised, light settings): 20 s on 16 vCPUs (Intel Xeon).", "r²SCAN relaxation, 3 runs (4 atoms, 6 steps): from 26 s (960 k-points, spin-polarised) to 50 s (5,120 k-points) on 16 vCPUs (Intel Xeon), summing to 1.8 min.", "r²SCAN single point with band energies (4 atoms, 972 k-points, bands at 1,352 k-points): 22 s on 16 vCPUs (Intel Xeon).", "Together these used 62 vCPU-minutes."]}}